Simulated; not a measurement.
{"formula": "TiTaO4", "space_group": "P2_1/c", "property": "electronic permittivity and Born charges", "method": {"name": "HSE06 perturbation theory, with the ions held, on the structure from r²SCAN+U (U = 1.4 eV on Ti), in its magnetic order", "program": "dft", "known_error": "In our tests of HSE06 on 15 magnetic insulators, beside four in which it gave no value or didn't finish, the electronic permittivity was typically 6% from the measured one, and no crystal's mean error was much over 10%, except in two compounds of Eu, whose values were 20 and 51% too high."}, "notes": ["The indices and the reflectance, at normal incidence, hold well below the gap and above the vibrations, and the polarisability is by Clausius and Mossotti's relation. A single permittivity is a mean over directions, and the single index and the reflectance follow from the mean electronic permittivity. The principal indices are listed lowest first, and the birefringence is their spread.", "Tensors have x along a and y in the plane of a and b, and a Born tensor is that of the atom at its site's listed position, with a row for each direction of the field. An element's sites are numbered in the structure's order.", "The structure's stability wasn't tested in HSE06.", "The values leave out spin–orbit coupling.", "The remaining notes are on the crystal's structure and ground state.", "r²SCAN+U can choose the wrong magnetic order, or give one to a crystal that really has none.", "A U can give moments to a compound with one d electron that really has none, as it does the metal SrVO₃, and VO₂, whose ions really pair."], "caution": "Some of these results are doubtful; see the notes after them.", "values": {"electronic_permittivity": 5.02, "refractive_index": 2.24, "principal_refractive_indices": [2.193, 2.195, 2.333], "birefringence": 0.141, "reflectance_below_the_gap": 0.147, "electronic_polarisability_Å3_per_formula_unit": 9.38, "electronic_permittivity_tensor": [[5.0, 0, 0.29], [0, 4.81, 0], [0.29, 0, 5.26]], "born_charges_e": [{"site": "Ti", "mean": 3.94, "tensor": [[4.18, 1.49, -0.01], [1.2, 4.06, -0.87], [0.04, -0.38, 3.58]]}, {"site": "Ta", "mean": 7.46, "tensor": [[7.16, -0.08, 0.31], [0.36, 7.14, -0.16], [0.18, -0.63, 8.06]]}, {"site": "O1", "mean": -2.8, "tensor": [[-3.18, 1.3, -0.5], [1.43, -2.65, -0.31], [-0.24, -0.49, -2.57]]}, {"site": "O2", "mean": -2.9, "tensor": [[-2.5, -1.18, 0.34], [-1.04, -2.94, 1.32], [0.13, 1.12, -3.26]]}]}, "structure": {"cell": {"a": 5.619, "b": 4.714, "c": 5.643, "beta": 113.39}, "sites": [["Ti", "2a", 0, 0, 0], ["Ta", "2d", 0.5, 0, 0.5], ["O", "4e", 0.1637, 0.1968, 0.366], ["O", "4e", 0.3587, 0.7078, 0.6668]], "relaxed_in": "r²SCAN+U (U = 1.4 eV on Ti)", "starting_structure": "a calculated one from the Alexandria database"}, "ground_state": {"method": "r²SCAN+U", "program": "dft", "energy_above_hull_meV_per_atom": 0, "magnetic_order": "antiferromagnetic"}, "notes_on_the_results": {"notes": ["Where the gap without exact exchange is narrow or closed, as it is here, HSE06's electronic permittivity can be far off."]}, "run_times": {"this_property": ["HSE06 single point (24 atoms, 36 k-points, spin-polarised): 6.7 min on 16 vCPUs (Intel Xeon).", "HSE06 DFPT permittivity and Born charges with their ground state (24 atoms, 36 k-points, further k-points of its own for the field's response, spin-polarised): 6.0 min on 32 vCPUs (AMD EPYC).", "Together these used 5.0 vCPU-hours."]}}